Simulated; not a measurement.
{"formula": "ScNi4Al3", "space_group": "R-3m", "property": "orbital make-up of the electronic states", "method": {"name": "r²SCAN, with Löwdin's projections of the states", "program": "our DFT code", "known_error": "In our tests on 61 crystals, our DFT code and VASP agreed within 0.05 eV on a centre and 1 point on a share nine times in ten, but another choice of orbitals often changes a share by 10 to 60% of itself, and typically moves a centre by 0.1 eV, or by 0.3 for an early metal's d and 0.7 for a metal's p."}, "notes": ["Our DFT code projects the states on free atoms' orbitals, made orthogonal by Löwdin's method, and our own script averages over energy, so counts and shares are approximate.", "A shell's centre is the mean energy of the middle 80% of its filled states, over all its element's atoms, and its marks are the means around their 10% and 90% points. Its count includes its share of the bonds, so a formally empty shell has one too.", "Energies are from the Fermi level, and states are counted down to −12 eV, or −17 for Sc 3d and Al 3p. A shell may have gaps between its marks, so its centre is a mean and needn't be a level. Weight in a distant band can pull a mark far out, and the centre too.", "Densities of states are of both spins, and are converged to about 5%, except beside narrow peaks and in dips. Those at the Fermi level are averaged over about 0.1 eV, so beside a steep edge they take in its tail.", "The rest of the states lies in shells that aren't named, such as most elements' outer s, or in no orbital, as between the atoms. Most metals' empty p shells aren't projected on, so their neighbours' counts and shares take in part of that weight.", "The d shell of Sc is wide enough to take in part of the neighbours' states, so its weight in the filled states and at the Fermi level can be too high."], "structure": {"cell": {"a": 4.137, "c": 20.515}, "sites": [["Sc", "3a", 0, 0, 0], ["Ni", "6c", 0, 0, 0.1275], ["Ni", "6c", 0, 0, 0.3804], ["Al", "3b", 0, 0, 0.5], ["Al", "6c", 0, 0, 0.2476]], "relaxed_in": "r²SCAN", "starting_structure": "a calculated one from the Alexandria database"}, "values": {"filled_shells": {"Sc 3d": {"electrons_per_atom": 2.0, "centre_eV": -2.8, "lower_mark_eV": -5.5, "upper_mark_eV": -0.6}, "Ni 3d": {"electrons_per_atom": 8.9, "centre_eV": -2.32, "lower_mark_eV": -3.7, "upper_mark_eV": -1.2}, "Al 3p": {"electrons_per_atom": 2.5, "centre_eV": -4.04, "lower_mark_eV": -7.6, "upper_mark_eV": -1.1}}, "states_at_the_fermi_level_per_eV_per_atom": 0.43, "mean_states_per_eV_per_atom_in_ranges_from_the_fermi_level": {"−1.5 to 0 eV": 0.51, "−0.3 to 0 eV": 0.46, "0 to 0.3 eV": 0.45, "0 to 1.5 eV": 0.41}, "shares_at_the_fermi_level_percent": {"Ni 3d": 48, "Al 3p": 22, "Sc 3d": 14, "the rest": 16}, "states_at_the_fermi_level_per_eV_per_atom_of_its_element": {"Sc 3d": 0.48, "Ni 3d": 0.41, "Al 3p": 0.25}}, "ground_state": {"method": "r²SCAN", "program": "our DFT code", "energy_above_hull_meV_per_atom": 27, "magnetic_order": "none"}, "notes_on_the_results": {"notes": ["Within 1.5 eV of the Fermi level the density of states, per eV and atom and averaged over about 0.1 eV, is highest (0.98) at −0.60 eV. It stays above half of that from −0.78 to −0.18 eV. Within 1.5 eV of the Fermi level it is lowest (0.21) at −1.00 eV."]}, "run_times": {"this_property": ["Our DFT code, r²SCAN single point with density of states (8 atoms, 10×10×10 k-mesh, 19×19×19 k-mesh for the density of states): 22 s on 16 vCPUs (AMD EPYC)."]}}